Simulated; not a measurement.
{"formula": "RbRuCl6", "space_group": "R-3m", "property": "magnetocrystalline anisotropy and orbital moments", "method": {"name": "r²SCAN with spin–orbit coupling, in the projected form, by second variation", "program": "dft", "known_error": "Our tests hardly cover such a crystal, and so don't give its error. r²SCAN has no unique form for spins that can tilt. On 60 random magnets with small cells, in the DFT code but with older PAW data and coarser k-meshes, the spin–orbit part in its multicollinear form, which we trust less, differed from the projected form's by a median of 21%, and had the other sign for 6. In the projected form, second variation came within 10% of self-consistent runs for 56 of the 58 of those that had both."}, "notes": ["In the calculated order, spins are opposed in all of the Ru–Ru pairs at 6.08 Å and in none at 7.76 Å. The real crystal's pattern can be another.", "With 4d and 5d ions we have set three insulators against measurements, whose sizes are uncertain by a factor of two or three. For SrRu₂O₆ and NaOsO₃ r²SCAN gave the measured easy axis, but a smaller size, by up to about five times, or fifteen with canting left out. For (NH₄)₂ReF₆, with rubidium standing in for its ammonium, it gave about twice the size that a powder's susceptibility suggests, and the other sign.", "The anisotropy is for 0 K, and includes the dipolar energy. We haven't tested the orbital moments against measurements.", "The remaining notes are on the crystal's structure and ground state.", "Without a U, the gap in r²SCAN+rVV10 of a compound with moments on an open d shell can be several times too narrow.", "r²SCAN+rVV10 can choose the wrong magnetic order, or give one to a crystal that really has none."], "caution": "The crystal's structure or ground state is in some doubt; see the notes after the results.", "values": {"anisotropy_constant_MJ_per_m3": 0.31, "anisotropy_energy_meV_per_magnetic_atom": 0.41, "easy_axis": "c", "direction_is_clear_of_the_known_error": null, "orbital_moments_μB": {"spins along c": {"Ru": 0.02, "Cl": 0.007}, "spins along a": {"Ru": 0.016, "Cl": 0.006}}}, "structure": {"cell": {"a": 9.354, "c": 8.361}, "sites": [["Rb", "3a", 0, 0, 0], ["Ru", "3b", 0, 0, 0.5], ["Cl", "18h", 0.1158, 0.8842, 0.6598]], "relaxed_in": "r²SCAN+rVV10", "starting_structure": "a calculated one, made by putting other elements into a structure from the Materials Project or the Crystallography Open Database and relaxing it with the learned potential PET-OMat"}, "ground_state": {"method": "r²SCAN+rVV10", "program": "dft", "energy_above_hull_meV_per_atom": 25, "magnetic_order": "antiferromagnetic"}, "notes_on_the_results": {"notes": ["These values may be far off, even in sign, since it is an insulator whose Ru has a d orbital of the minority spin that is 51% full.", "Spin–orbit coupling is added to the collinear state by second variation. In r²SCAN the spin moments within atomic spheres are Ru ±1.76, Cl ±0.09 μB. Without spin–orbit coupling, and on a rough k-mesh, the gap is about 0.8 eV.", "The easy axis comes out as c. Spins at right angles to it, along a, cost 0.41 meV per magnetic atom more, so K = 0.309 MJ/m³.", "In meV per magnetic atom, the energy along a less that along c is made of +0.40 from spin–orbit coupling in second variation and +0.00 from the dipolar fields between the atoms (without a sample's shape). Half the change in each element's spin–orbit energy is Rb −0.02, Ru +0.33, Cl +0.11. That splits what two elements cause together equally between them, and would add up to the first part if second order were exact.", "Orbital moments are means over a site's atoms, projected on orthogonalised (Löwdin) atomic orbitals, in second variation, and positive where parallel to the atom's spin.", "The dipolar part is summed over the spin density of the run without spin–orbit coupling. It leaves out each atom's field on itself, taking an atom to be all the points that lie nearest to it.", "In its projected form, r²SCAN sees the spin density only along the direction that is being tested, so a tilt of the spins away from that direction has no exchange field.", "The finest k-mesh has 400 points, with a smearing of 0.05 eV. The directions are compared by their free energies at that smearing. The PAW data and the cutoff, of 495 eV, are the defaults of the DFT code.", "The remaining notes are on the crystal's structure and ground state.", "The crystal lies 25 meV per atom above another structure of this formula, one from our own calculations in space group C2/c.", "The ground state leaves out spin–orbit coupling, which is strong on Ru, and can change or remove the moments, and with them the order and any gap."]}, "run_times": {"this_property": ["r²SCAN single point (16 atoms, 50 k-points, spin-polarised): 11 s on 4 vCPUs (Intel Xeon).", "NumPy and SciPy, dipolar sum over the spin density: 8 s on 4 vCPUs (Intel Xeon).", "r²SCAN single point with force-theorem magnetic anisotropy, continued from the converged state, 2 runs (16 atoms, 50 k-points, spin-polarised): 34 s and 84 s (400-point k-mesh for the non-self-consistent bands) on 4 vCPUs (Intel Xeon).", "Together these used 9.1 vCPU-minutes."]}}